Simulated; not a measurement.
{"formula": "ZrMn4Si2", "space_group": "P4_2/mnm", "property": "a calculation that gave no result", "of": {"calculation": "magnetocrystalline anisotropy", "settings": {"functional": "r2SCAN", "self-consistent": false}}, "method": {"name": "magnetocrystalline anisotropy, for the crystal as relaxed in r²SCAN", "program": "dft"}, "notes": ["The remaining notes are on the crystal's structure and ground state.", "r²SCAN can give a metal moments that are too large, or that the real one lacks, and can choose the wrong order."], "structure": {"cell": {"a": 7.174, "c": 3.857}, "sites": [["Zr", "2a", 0, 0, 0], ["Mn", "8i", 0.1515, 0.5954, 0], ["Si", "4f", 0.2909, 0.2909, 0]], "relaxed_in": "r²SCAN", "starting_structure": "a calculated one, made by putting other elements into a structure from the Materials Project or the Crystallography Open Database and relaxing it with the learned potential PET-OMat"}, "ground_state": {"method": "r²SCAN", "program": "dft", "energy_above_hull_meV_per_atom": 39, "magnetic_order": "antiferromagnetic"}, "notes_on_the_results": {"notes": ["The anisotropy is not settled, since the spins' response to spin–orbit coupling comes out unstable. An unstable response may be the method's fault, or the calculated collinear order may be no minimum."]}, "run_times": {"this_calculation": ["r²SCAN single point with force-theorem magnetic anisotropy, stopped by an error, 3 runs (14 atoms, 250 k-points, spin-polarised): 38 s to 2.4 min each on 16 vCPUs (AMD EPYC), summing to 4.0 min."]}}